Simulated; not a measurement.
{"formula": "MgCuAgAu", "space_group": "P4/nmm", "property": "optical response and colour of a metal", "method": {"name": "r²SCAN", "program": "dft", "known_error": "In our tests on 21 metals, its reflectance near 633 nm missed the measured one by 4 percentage points in the median, but by 19 to 28 in copper, TiN and AuAl₂, and in an earlier test by 38 in VN."}, "notes": ["The spectrum is that of independent particles, without local fields or spin–orbit coupling. The free electrons' damping isn't calculated, but taken as 0.1 eV. The transitions between bands are smeared by 0.1 eV, and their lifetimes, which would smooth peaks and dips, are left out.", "A reflectance is a flat surface's at normal incidence, and the colour is that of its mirror reflection in daylight. They and ε are means over polarisations. The film is free-standing and has that mean ε, and the sunlight is AM1.5G. The sphere is far smaller than the wavelength, and a value for a range is a mean over photon energy. The dip is the lowest clear local minimum from 390 to 750 nm, and its place is only rough.", "r²SCAN puts the filled d bands of Cu, Ag and Au too high, so any transitions from them begin too low, in a true metal by some tenths of an eV.", "The lowest plasmon is taken as the first energy at which ε₁ rises through zero with an ε₂ under 2, or under 5 if that zero is sharp."], "values": {"unscreened_plasma_energy_of_free_electrons_eV": 7.56, "polarisation_of_plasmon_and_onset": "none, as they are those of the mean ε", "lowest_plasmon_eV": null, "interband_onset_eV": null, "reflectance_percent": {"450 nm": 47, "550 nm": 82, "633 nm": 88, "650 nm": 89}, "permittivity_at_633_nm": {"ε1": -16, "ε2": 4.6}, "dip_in_reflectance": {"wavelength_nm": 420, "reflectance_percent": 37}, "interband_ε2": {"0.5 eV": 97, "0.75 eV": 34, "1 eV": 21, "1.25 eV": 15, "1.5 eV": 8.6, "2 eV": 3.6, "3 eV": 6.7, "5 eV": 4.1}, "plasmonic_quality_−ε1/ε2_at_633_nm": 3.6, "colour_CIELAB": {"L*": 92, "a*": -4, "b*": 28, "C*": 28}, "sunlight_absorbed_by_an_opaque_piece_percent": 18, "daylight_through_a_10_nm_film_percent": 52, "width_of_hyperbolic_range_eV": 0.0, "absorption_of_a_small_sphere_in_water_um2_per_um3": {"400 to 700 nm": 33, "700 to 1350 nm": 1.5}, "mean_interband_ε2_from_800_to_2500_nm": 29}, "structure": {"origin_choice": 2, "cell": {"a": 3.994, "c": 7.965}, "sites": [["Mg", "2c", 0.25, 0.25, 0.235], ["Cu", "2a", 0.75, 0.25, 0], ["Ag", "2b", 0.75, 0.25, 0.5], ["Au", "2c", 0.25, 0.25, 0.7767]], "relaxed_in": "r²SCAN", "starting_structure": "a calculated one from the Alexandria database"}, "ground_state": {"method": "r²SCAN", "program": "dft", "energy_above_hull_meV_per_atom": 66, "magnetic_order": "none"}, "notes_on_the_results": {"notes": ["The free electrons' plasma energy is 7.56 eV (7.5 across c and 7.6 along c). The mean ε₁ first rises through zero at 8.08 eV, but with an ε₂ of 2.1 that is too damped to count as a plasmon. With such a loss a zero counts only if its width is under a fifth of its energy, and this one's width is more than that energy. The mean ε has no plasmon up to 22 eV.", "Up to 8 eV, the mean ε₂ of the transitions between bands has a local peak of 8.4 at 3.4 eV. It is already over 1 at 0.3 eV, the lowest energy that is looked at, so no onset is given.", "At 633 nm, depending on the polarisation, it reflects 87% across c and 92% along c, a contrast of 6 points by the unrounded values.", "Between 0.5 and 5 eV, a small sphere of it in water absorbs with its most prominent peak at 2.64 eV, where its cross-section for each volume is 67 μm² per μm³ and ε is −2.9 + 3.8i for the polarisation that absorbs most. By 5 eV that cross-section has risen further, to 110. The sphere's plasmon needs ε₁ near −3.5 and a small ε₂.", "From 7.71 eV to 8 eV, the highest that is looked at, ε₁ is negative for one polarisation and positive for another. But to count as hyperbolic it has to be larger in size than ε₂ in both, and no such range is 0.05 eV wide. Within that stretch it comes nearest at 7.88 eV, where ε is 0.08 + 2.3i across c and −0.28 + 1.9i along c."]}, "run_times": {"this_property": ["r²SCAN single point with independent-particle optics (8 atoms, 486 k-points, 109 bands, k·p interpolation between the k-points): 94 s on 4 vCPUs (Intel Xeon)."]}}